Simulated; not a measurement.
{"formula": "Ir9In5B4", "space_group": "P-62m", "property": "relaxed structure and formation energy", "method": {"name": "r²SCAN", "program": "our DFT code", "known_error": "On alloys and other crystals with few anions or none in our tests, it missed measured formation enthalpies by 0.05 eV per atom and volumes by 1.5% on average. Its competing phases and elements may have used any of our builds. Put on one zero, their energies agreed within 0.13 meV per atom in nine of ten, but about one magnetic run in fifty ended in another state."}, "notes": ["The values with spin–orbit coupling rest on a further run, with no atom moved. All the others leave it out. In our tests on six compounds, our DFT code and VASP differed by 0.01 eV per atom on average in the coupling's effect on the formation energy.", "The hull is built from a list of measured and predicted phases of these elements, in the same method. Most of those were relaxed by a learned potential and then loosely by DFT, which in a few left the potential's cell as it was.", "In our tests the cohesive energies of 22 transition metals missed by 0.4 eV per atom on average, and a compound carries its elements' errors in proportion.", "The states at the Fermi level are averaged over about 0.1 eV.", "A label such as Ir1 counts that element's sites, in the structure's order.", "Our list of phases has no other structure of this formula, so none was compared.", "The relaxed crystal is itself among the listed phases, one from the Materials Project."], "values": {"formation_energy_eV_per_atom": -0.293, "energy_above_hull_meV_per_atom": 0, "cohesive_energy_eV_per_atom": 5.9, "band_gap_eV": 0.0, "states_at_fermi_level_per_eV_per_atom": 0.34, "unenhanced_sommerfeld_coefficient_mJ_per_K2_per_mol_of_atoms": 0.8, "density_g_per_cm3": 13.92, "volume_Å3_per_atom": 15.55, "magnetic_order": "none", "formation_energy_with_spin_orbit_eV_per_atom": -0.273, "band_gap_with_spin_orbit_eV": 0.0, "states_at_fermi_level_with_spin_orbit_per_eV_per_atom": 0.35, "dimensions_of_bonding": 3, "is_polar": false, "nearest_neighbours_Å": {"Ir–B": 2.1, "Ir–In": 2.68}, "neighbours": {"Ir1": "4 B at 2.22 Å, 2 In at 2.68 and 2.92 Å and 6 Ir (4 at 2.81 and 2 at 2.84 Å)", "Ir2": "2 B at 2.10 Å (101° apart), 4 In (1 at 2.76, 2 at 2.83 and 1 at 3.02 Å) and 5 Ir (4 at 2.81 and 1 at 2.84 Å)", "In1": "6 Ir (3 at 2.68 and 3 at 2.92 Å), 2 In at 3.56 Å and 12 B at 3.57 Å", "In2": "6 Ir at 2.83 Å and 9 In (3 at 3.23 and 6 at 3.61 Å)", "In3": "6 Ir (3 at 2.76 and 3 at 3.02 Å) and 8 In (1 at 3.21, 1 at 3.56 and 6 at 3.61 Å)", "B": "6 Ir (3 at 2.10 and 3 at 2.22 Å) [BIr₆ trigonal prism]"}, "lowest_mixture_of_other_formulas": [{"formula": "Ir3In3B", "space_group": "P-62m", "share_of_atoms": 0.648, "formation_energy_eV_per_atom": -0.304, "structure_is_from": "our own calculations"}, {"formula": "Ir2B", "space_group": "P2_1/m", "share_of_atoms": 0.222, "formation_energy_eV_per_atom": -0.202, "structure_is_from": "our own calculations"}, {"formula": "Ir4B3", "space_group": "Fmm2", "share_of_atoms": 0.13, "formation_energy_eV_per_atom": -0.26, "structure_is_from": "our own calculations"}], "energy_above_that_mixture_meV_per_atom": -18}, "structure": {"cell": {"a": 5.596, "c": 10.321}, "sites": [["Ir", "3f", 0.4786, 0, 0], ["Ir", "6i", 0.4766, 0, 0.2754], ["In", "1a", 0, 0, 0], ["In", "2d", "1/3", "2/3", 0.5], ["In", "2e", 0, 0, 0.3446], ["B", "4h", "1/3", "2/3", 0.1467]], "relaxed_in": "r²SCAN", "before_relaxation": {"source": "a calculated one from the Materials Project", "space_group": "P-62m", "cell": {"a": 5.609, "c": 10.333}, "sites": [["Ir", "3f", 0.4784, 0, 0], ["Ir", "6i", 0.4761, 0, 0.2758], ["In", "1a", 0, 0, 0], ["In", "2d", "1/3", "2/3", 0.5], ["In", "2e", 0, 0, 0.3429], ["B", "4h", "1/3", "2/3", 0.1468]]}}, "notes_on_the_results": {"notes": ["DFT reaches this structure both by itself and after a learned potential has taken the relaxation's first steps. No distortion of lower symmetry was looked for, except any that an order of spins or orbitals brings, so the crystal may be unstable against one.", "The formation energy is relative to fcc Ir, tetragonal In and α-rhombohedral B.", "No lower state came from starting with parallel spins."]}, "run_times": {"relaxation_and_ground_state": ["The learned potential PET-MAD, first guess at the structure, which DFT may not use (18 atoms): 13 s on 4 vCPUs (Intel Xeon).", "Our DFT code, r²SCAN single point, 3 runs (18 atoms): from 19 s to 20 s (both of those: 48 k-points, spin-polarised) on 4 vCPUs (AMD EPYC), summing to 58 s.", "Our DFT code, r²SCAN single point, 2 runs (18 atoms, 196 k-points, spin-polarised, light settings): 11 to 15 s each on 16 vCPUs (AMD EPYC).", "Our DFT code, r²SCAN relaxation, 2 runs (18 atoms): 14 s (405 k-points, 4 steps) and 28 s (196 k-points, 9 steps) on 16 vCPUs (AMD EPYC).", "Our DFT code, r²SCAN relaxation (18 atoms, 75 k-points, 4 steps): 21 s on 4 vCPUs (AMD EPYC).", "Our DFT code, r²SCAN single point with band energies (18 atoms, 196 k-points, bands at 90 k-points): 24 s on 16 vCPUs (AMD EPYC).", "Our DFT code, r²SCAN single point with density of states (18 atoms, 81 k-points, 648-point k-mesh for the density of states): 15 s on 16 vCPUs (AMD EPYC).", "Our DFT code, r²SCAN+SOC single point with density of states (18 atoms, 81 k-points, 648-point k-mesh for the density of states): 45 s on 16 vCPUs (AMD EPYC).", "Together these used 47 vCPU-minutes."]}}